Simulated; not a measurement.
{"formula": "Ti2AlSn", "space_group": "P4/mmm", "property": "relaxed structure and formation energy", "method": {"name": "r²SCAN", "program": "dft", "known_error": "On alloys and other crystals with few anions or none in our tests, it missed measured formation enthalpies by 0.05 eV per atom and volumes by 1.5% on average. Its competing phases and elements may have used any of our builds. Put on one zero, their energies agreed within 0.13 meV per atom in nine of ten, but about one magnetic run in fifty ended in another state."}, "notes": ["A learned potential took the relaxation's first steps, and DFT finished it. No distortion of lower symmetry was looked for, except any that an order of spins or orbitals brings, so the crystal may be unstable against one.", "The values with spin–orbit coupling rest on a further run, with no atom moved and the spins started along c. All the others leave it out.", "The hull is built from a list of measured and predicted phases of these elements, in the same method. Most of those were relaxed by a learned potential and then loosely by DFT, which in a few left the potential's cell as it was.", "In our tests the cohesive energies of 22 transition metals missed by 0.4 eV per atom on average, and a compound carries its elements' errors in proportion.", "The states at the Fermi level are averaged over about 0.1 eV.", "The formation energy is relative to ω-Ti (lower in r²SCAN than its usual form), fcc Al and grey Sn.", "Our list of phases has no other structure of this formula, so none was compared.", "r²SCAN puts grey tin, the reference for Sn, about 0.1 eV per atom too far below white tin, the metal (against the real difference in Mehl et al., arXiv:2010.07168). So a metal's formation energy can be about 0.1 eV too high for each Sn atom, as our fit to measured intermetallics also finds, with a wide scatter. That changes its energy above the hull only where elemental Sn is a competing phase."], "caution": "Some of these results are doubtful; see the notes after them.", "structure": {"cell": {"a": 4.098, "c": 4.166}, "sites": [["Ti", "2e", 0, 0.5, 0.5], ["Al", "1a", 0, 0, 0], ["Sn", "1c", 0.5, 0.5, 0]], "relaxed_in": "r²SCAN", "before_relaxation": {"source": "a calculated one from the Alexandria database", "space_group": "P4/mmm", "cell": {"a": 4.099, "c": 4.196}, "sites": [["Ti", "2e", 0, 0.5, 0.5], ["Al", "1a", 0, 0, 0], ["Sn", "1c", 0.5, 0.5, 0]]}}, "values": {"formation_energy_eV_per_atom": -0.367, "energy_above_hull_meV_per_atom": 75, "cohesive_energy_eV_per_atom": 4.42, "band_gap_eV": 0.0, "states_at_fermi_level_per_eV_per_atom": 0.59, "unenhanced_sommerfeld_coefficient_mJ_per_K2_per_mol_of_atoms": 1.39, "density_g_per_cm3": 5.73, "volume_Å3_per_atom": 17.5, "magnetic_order": "antiferromagnetic", "kind_of_order_is_decided_in_this_method": false, "net_moment_μB_per_formula_unit": 0.0, "formation_energy_with_spin_orbit_eV_per_atom": -0.367, "band_gap_with_spin_orbit_eV": 0.0, "states_at_fermi_level_with_spin_orbit_per_eV_per_atom": 0.59, "dimensions_of_bonding": 3, "is_polar": false, "nearest_neighbours_Å": {"Al–Sn": 2.9, "Ti–Ti": 2.9}, "neighbours": {"Ti": "4 Ti at 2.90 Å, 4 Al at 2.92 Å and 4 Sn at 2.92 Å [cuboctahedron]", "Al": "4 Sn at 2.90 Å and 8 Ti at 2.92 Å [cuboctahedron]", "Sn": "4 Al at 2.90 Å and 8 Ti at 2.92 Å [cuboctahedron]"}, "lowest_mixture_of_other_formulas": [{"formula": "Ti5AlSn3", "space_group": "P6_3/mcm", "share_of_atoms": 0.75, "formation_energy_eV_per_atom": -0.432, "structure_is_by_analogy": true}, {"formula": "TiAl2", "space_group": "I4_1/amd", "share_of_atoms": 0.25, "formation_energy_eV_per_atom": -0.471, "structure_is_from": "the Materials Project"}], "energy_above_that_mixture_meV_per_atom": 75}, "notes_on_the_results": {"notes": ["The magnetic order is undecided, since the lowest states are too close to rank with confidence. Only some starts reach its moments, and DFT often gives such a metal moments that the real one lacks, so this one's may not be real."]}, "run_times": {"relaxation_and_ground_state": ["The learned potential PET-MAD, first guess at the structure, which DFT may not use (4 atoms): 8 s on 4 vCPUs (AMD EPYC).", "r²SCAN single point, 11 runs: from 7 s (4 atoms, 432 k-points, light settings) to 23 s (8 atoms, 216 k-points, spin-polarised, light settings) on 4 vCPUs (Intel Xeon), summing to 2.6 min.", "r²SCAN single point (8 atoms, 1,568 k-points, spin-polarised): 32 s on 16 vCPUs (Intel Xeon).", "r²SCAN relaxation, 2 runs (4 atoms, 588 k-points, 5 steps): 14 s each on 4 vCPUs (Intel Xeon).", "r²SCAN relaxation, 3 runs: from 11 s (4 atoms, 2,816 k-points, 4 steps) to 29 s (8 atoms, 1,568 k-points, spin-polarised, 5 steps) on 16 vCPUs (Intel Xeon), summing to 51 s.", "r²SCAN single point with band energies (8 atoms, 1,568 k-points, bands at 160 k-points, spin-polarised): 27 s on 16 vCPUs (Intel Xeon).", "r²SCAN single point with density of states, 2 runs (8 atoms, 128 k-points, 1,024-point k-mesh for the density of states, spin-polarised): 13 to 15 s each on 16 vCPUs (Intel Xeon).", "r²SCAN+SOC single point with density of states (8 atoms, 128 k-points, 1,024-point k-mesh for the density of states): 28 s on 16 vCPUs (Intel Xeon).", "Together these used 57 vCPU-minutes."]}}